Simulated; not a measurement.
{"formula": "GdPtBi", "space_group": "F-43m", "property": "magnetic ground state among collinear orders", "method": {"name": "r²SCAN+rVV10", "program": "dft", "known_error": "On compounds whose moments are Gd's in our tests, it told rightly whether a magnet has a net moment or is an antiferromagnet in 74 of 88, and gave a net moment to 14 of the 68 antiferromagnets."}, "notes": ["The moments are spins alone, and a site's is that within a sphere whose radius is about 0.4 of its atom's shortest bond.", "The values with spin–orbit coupling rest on a further run, with no atom moved and the spins started along c. All the others leave it out."], "caution": "Some of these results are doubtful; see the notes after them.", "values": {"magnetic_order": "antiferromagnetic", "kind_of_order_is_decided_in_this_method": true, "net_moment_μB_per_formula_unit": 0.0, "site_moments_μB": {"Gd": [7.05, -7.05], "Pt": [0.03, -0.03]}, "with_spin_orbit": {"sizes_of_spin_moments_μB": {"Gd": 7.02}}, "without_it_on_the_same_k_points": {"sizes_of_spin_moments_μB": {"Gd": 7.05}}, "list_of_orders": [{"order": "the ground state's order (spins opposed in half of the Gd–Gd pairs at 4.75 Å and all at 6.71 Å)", "energy_meV_per_magnetic_atom": -7.9}, {"order": "spins opposed in 2/3 of the Gd–Gd pairs at 4.75 Å and 1/3 at 6.71 Å", "energy_meV_per_magnetic_atom": -5.0}, {"order": "spins opposed in 2/3 of the Gd–Gd pairs at 4.75 Å and none at 6.71 Å", "energy_meV_per_magnetic_atom": -4.6}, {"order": "parallel spins", "energy_meV_per_magnetic_atom": 0}]}, "measured": ["The measured magnetic order is antiferromagnetic, in ferromagnetic sheets stacked antiferromagnetically along [111], at 3.6 K, by neutron diffraction, on a powder (Müller et al., arXiv:1406.6663, 2014).", "A real order can be non-collinear, or repeat over a longer distance than any of the few arrangements that are calculated.", "Measured: saturation moment per atom 2.167 μB (single crystal, in a saturating field, 1.4 K, high-field magnetisation)."], "structure": {"cell": {"a": 6.711}, "sites": [["Gd", "4a", 0, 0, 0], ["Pt", "4c", 0.25, 0.25, 0.25], ["Bi", "4b", 0.5, 0.5, 0.5]], "relaxed_in": "r²SCAN+rVV10", "starting_structure": "a calculated one from the Materials Project"}, "ground_state": {"method": "r²SCAN+rVV10", "program": "dft", "energy_above_hull_meV_per_atom": 0}, "notes_on_the_results": {"notes": ["By their coarse meshes of k-points, the list's energies can be several meV off.", "Spins are opposed in half of the Gd–Gd pairs at 4.75 Å and in all at 6.71 Å. The spins form alternating (111) layers, 3.9 Å apart.", "This is the lowest state found from four collinear starts. The list's distances and energies, per Gd, are from rougher runs with fewer k-points, on the structure relaxed from parallel spins. With the full k-points, and relaxed only where that promised a gain, this state lies 7.9 meV per Gd below parallel spins.", "The ground state's bands, in r²SCAN+rVV10, touch or overlap only slightly, and that functional can close a real gap.", "r²SCAN+rVV10 can choose the wrong magnetic order in a metal."]}}